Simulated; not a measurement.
{"formula": "CrIrTe", "space_group": "Amm2", "property": "magnetic ground state among collinear orders", "method": {"name": "r²SCAN+rVV10", "program": "dft", "known_error": "On metals of V to Ni other than oxides and halides in our tests, it told rightly whether a magnet has a net moment or is an antiferromagnet in 82 of 96, made strong magnets' net moments 14% too large on average, and gave moments to 13 of 22 that have no magnetic order. Its competing phases and elements may have used any of our builds. Put on one zero, their energies agreed within 0.13 meV per atom in nine of ten, but about one magnetic run in fifty ended in another state."}, "notes": ["The moments are spins alone, and a site's is that within a sphere whose radius is about 0.4 of its atom's shortest bond.", "A label such as Cr1 counts that element's sites, in the structure's order.", "The values with spin–orbit coupling rest on a further run, with no atom moved and the spins started along c. All the others leave it out.", "Moments that are too large can reverse the polarisation's sign, as they do in iron.", "In our tests, without rVV10, r²SCAN made most magnetic metals' net moments too large, a few by over half. A weak moment can be several times too large, and even a large one may not be real.", "r²SCAN's large moments on Cr made several metals' volumes over 5% too large in our tests."], "caution": "Some of these results are doubtful; see the notes after them.", "structure": {"cell": {"a": 3.885, "b": 3.827, "c": 16.598}, "sites": [["Cr", "2a", 0, 0, 0], ["Cr", "2a", 0, 0, 0.3982], ["Ir", "2b", 0.5, 0, 0.4998], ["Ir", "2b", 0.5, 0, 0.8895], ["Te", "2a", 0, 0, 0.7832], ["Te", "2b", 0.5, 0, 0.1114]], "relaxed_in": "r²SCAN+rVV10", "starting_structure": "a calculated one from the Alexandria database"}, "values": {"magnetic_order": "ferrimagnetic", "kind_of_order_is_decided_in_this_method": false, "net_moment_μB_per_formula_unit": 0.3, "magnetisation_T": 0.056, "site_moments_μB": {"Cr1": 2.77, "Cr2": -2.56, "Ir1": 0.13, "Ir2": 0.04, "Te1": 0.12, "Te2": -0.05}, "spin_polarisation_at_fermi_level_percent": -22, "with_spin_orbit": {"sizes_of_spin_moments_μB": {"Cr": {"from": 2.55, "to": 2.75}}, "net_spin_moment_μB_per_formula_unit": 0.29}, "without_it_on_the_same_k_points": {"sizes_of_spin_moments_μB": {"Cr": {"from": 2.55, "to": 2.76}}, "net_spin_moment_μB_per_formula_unit": 0.29}, "list_of_orders": [{"order": "the ground state's order (spins opposed in all of the Cr1–Cr2 pairs at 2.56 Å, none of the Cr1–Cr1 pairs at 3.89 Å and all of the Cr1–Cr2 pairs at 6.60 Å)", "energy_meV_per_magnetic_atom": 0}, {"order": "spins opposed in all of the Cr1–Cr2 pairs at 2.56 Å, none of the Cr1–Cr1 pairs at 3.89 Å and none of the Cr1–Cr2 pairs at 6.60 Å", "energy_meV_per_magnetic_atom": 2.5}, {"order": "spins opposed in all of the Cr1–Cr2 pairs at 2.56 Å, all of the Cr1–Cr1 pairs at 3.89 Å and all of the Cr1–Cr2 pairs at 6.60 Å", "energy_meV_per_magnetic_atom": 154}]}, "ground_state": {"method": "r²SCAN+rVV10", "program": "dft", "energy_above_hull_meV_per_atom": 139}, "notes_on_the_results": {"notes": ["Another order lies about as low in the rougher runs, and the net moment is small, so the kind of order isn't decided.", "By their coarse meshes of k-points, the list's energies can be several meV off.", "The polarisation is averaged over about 0.1 eV, and is negative since it favours the minority spin.", "Another structure of this formula, one from OQMD in space group Cmcm, lies 55 meV per atom below the crystal.", "Spins are opposed in all of the Cr1–Cr2 pairs at 2.55 Å.", "This is the lowest state found from 14 collinear starts. The list's distances and energies, per Cr, are from rougher runs with fewer k-points, on the structure relaxed from parallel spins. Some spins of a parallel start turned over by themselves, so there is no relaxed parallel state to compare with. The list leaves out further states, from +157 up."]}}